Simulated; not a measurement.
{"step": "CoCp(CO)2* → Co(cyclo[CCHCHCHCH])(CO)2* + H*", "covered_by": "H*, 12 in the cell, or 8.1 a nm²", "abbreviations": {"Cp": "cyclopentadienyl, C5H5"}, "face": "CoSi₂(111)", "about": "Part of a network of reactions for the thermal atomic layer deposition of CoSi2 on itself. The slab was cut from the crystal at rev-vdW-DF2's lattice (a = 5.349 Å), and is 10.7 Å thick, with its lowest 50% of atoms held and Si outermost. In rev-vdW-DF2 it had the lowest surface energy of 18 endings of 9 low-index faces that aren't polar, each in its smallest cell, at chemical potentials midway between those of the film's equilibria with its two neighbouring solids. In rev-vdW-DF2's tests of this slab with Cl, CO and an adatom, a finer k-mesh than the energies' moved an energy of adsorption by up to 0.02 eV (1.6%), a wider cell (where the site was the same) by 0.01 eV (1.2%), and more held layers by 0.09 eV (7.5%), where the percentages are of those energies' mean size.", "method": "Plane-wave PAW DFT in our DFT code. rev-vdW-DF2 made the structures and vibrations, from starts that learned potentials proposed, and r²SCAN+rVV10, optB88-vdW and RPBE are single points on those structures. optB88-vdW is close kin to rev-vdW-DF2, so their agreement shows little. RPBE has no dispersion, so it binds large fragments too weakly, to the slab and to each other. A star marks what is adsorbed. Energies are electronic, with no zero-point energy unless they say so. PET-MAD ran with D3 dispersion. The slab is Co48Si96, with its lowest 72 atoms held, in a cell of 1.49 nm² by 27.5 Å, with a dipole correction. Its k-mesh is 2×2 shifted for structures and 3×3 shifted for energies, which are extrapolated from a Gaussian smearing of 0.2 eV. Each energy had a search for lower electronic states. rev-vdW-DF2's also tested for a magnet, and the other methods have spin only where it found one. In a bond or a structure the slab's atoms are marked (s) and the layer's (l), and z is from the slab's highest atom under the layer alone. Atoms count as bonded within 1.22 times the sum of their covalent radii plus 0.1 Å, and hollows of different stacking aren't told apart. Wavenumbers are with the slab held still, so by the reduced mass the stretch of a bond to one of its atoms is too low, by up to about half where that atom is much the lighter. The layer is held still too, so the stretch of a heavy atom's bond to one of its light atoms can be several times too low. The layer's copies are spectators, and whatever the equation names is added to them. Every structure has that same count, which stay whole on the slab but are arranged anew, and its energy is taken against the layer alone, as its own search arranged it, which needn't be the lowest way. What is added can squeeze the spectators into the rest of a small cell, which can cost more than on a wide face at this coverage. Only a metal atom that is added, bare or in a complex, may bond to spectators, and not if one of its ligands is their like. Any other bond to one counts as another species, and so as another step. Whether such a layer would form, or last at a process's temperature, isn't tested here. Each reactant and product is at its lowest found, in a cell of its own with the whole layer. But CoCp(CO)2* was sought by landing the free molecule, so a lower form may lie behind a barrier. A path may pass through such a form, and the values still count from the given one.", "the_layer_alone_in_rev-vdW-DF2": {"copies_by_their_bonds": {"H to 1 Co and 1 Si": 12}}, "search": "The learned potential PET-MAD began 18 scans and 40 guesses with the bonds half made, tried tops in 112 further arrangements of the spectators, and refined the lowest. DFT tried 2 of its lowest paths, and a lower one may exist. Moves between sites, of the spectators too, are taken to be faster than the step.", "known_errors": ["Against 15 barriers of small molecules on Ru, Rh, Ir and NiAl, derived from measurements (three are those of functionals that match molecular beams, one of them RPBE), the mean absolute error was 0.41 eV (46% of the mean size) in rev-vdW-DF2, 0.50 (55%) in r²SCAN+rVV10, 0.35 (39%) in optB88-vdW and 0.16 (18%) in RPBE. On average rev-vdW-DF2 put the 7 from the gas 0.56 eV (77%) too low, the 5 splittings on the surface 0.29 eV (31%) too low and the 3 recombinations 0.28 eV (22%) too high. In rev-vdW-DF2, 29 differences between them of over 0.2 eV (0.87 on average) were 58% off, and 86% had the right sign. So rev-vdW-DF2 missed our pass mark (0.2 eV and 25%, with differences under 50% off and 85% right in sign). RPBE met it. Trends between faces are barely tested. No measured case had a halogen, a precursor or a large ligand, or was on Mo or a silicide.", "In all 26 whole reactions that were checked against tabulated enthalpies (of metal halides, carbonyls and RuO₄), all four methods put the way from the gaseous precursor to the film too far uphill, by a mean 1.6 to 1.9 eV a molecule (47% to 57% of the mean size). Their spread doesn't show this error, and how it's shared among the steps is unknown.", "That check is of clean faces. Among spectators only two values were checked, water's binding among O on Ru and CO's barrier to burning among O on Rh (with 0.44 of a layer, against the measured 0.5), and the mean absolute error was 0.18 eV (20% of the mean size) in rev-vdW-DF2, 0.33 (37%) in r²SCAN+rVV10, 0.18 (21%) in optB88-vdW and 0.27 (30%) in RPBE. These are too few for a pass.", "A lower arrangement may exist. A fragment that is no step's reactant has seldom had such a start.", "Of 161 random states and tops on covered faces, a search twice as long from another seed found one lower by over 0.1 eV for 29 (18%), by 1.12 eV at most, and only a higher one for 25. It found one for 1 of the 2 that had none.", "In 14 random cases with no spin in the narrower cells, VASP's r²SCAN+rVV10 gave the saddles' heights over their two ends within 0.008 eV of this program's on average (1.0% of their mean size), and 0.04 eV at worst."], "outcome": "The top is a saddle that was converged on DFT's forces, with a negative curvature along its mode. DFT relaxations from its two sides gave the structures before and after it. Those could stop at 0.05 eV/Å, so either may be a shelf and no true minimum.", "top_above_the_reactants_eV": {"covered": {"rev-vdW-DF2": 1.24, "r²SCAN+rVV10": 1.25, "optB88-vdW": 1.33, "RPBE": 1.59, "range": "0.35 eV, 26% of their mean size (0.09 eV without RPBE)"}, "clean": {"rev-vdW-DF2": 0.79, "r²SCAN+rVV10": 0.64, "optB88-vdW": 0.96, "RPBE": 1.02}}, "top_above_the_free_molecule_eV": {"covered": {"rev-vdW-DF2": -0.15, "r²SCAN+rVV10": -0.02, "optB88-vdW": -0.28, "RPBE": 1.69, "range": "1.97 eV, 368% of their mean size (0.26 eV without RPBE)", "signs": "differ, but only by RPBE's"}, "clean": {"rev-vdW-DF2": -0.53, "r²SCAN+rVV10": -0.98, "optB88-vdW": -0.36, "RPBE": 1.07}}, "rise_of_the_top_from_the_clean_face_eV": {"rev-vdW-DF2": 0.39, "r²SCAN+rVV10": 0.97, "optB88-vdW": 0.08, "RPBE": 0.62, "range": "0.89 eV, 173% of their mean size (0.89 eV without RPBE)", "signs": "agree"}, "entrance": "PET-MAD pressed the molecule through the layer onto the slab and lifted it off in several ways, and DFT relaxed only the highest point of the lowest one or two, with the height of its centre held and springs that keep its bonds from stretching far, which can raise it. A point whose layer then moved by over 0.8 Å is passed over, so the easiest way in may be lower. It lay 3.3 Å from the slab, and at -0.36 eV against the free molecule in rev-vdW-DF2. So no clear barrier over the gas was seen, but the potential may hide one further in.", "rates": {"about": "By transition-state theory, at kT/h over the highest in free energy of the top and the two sides, with no tunnelling, diffusion or count of equivalent paths. Where two fragments meet, a constant is per site, and is to be multiplied by both coverages. The adsorbate's atoms vibrate harmonically on a rigid slab, with imaginary modes and those under 50 cm⁻¹ raised to that, which understates the entropy of what is loosely bound. They leave out the layer's own vibrations and the entropy of its arrangements. The products apart have no energy here, so no rise to them is counted.", "°C": [200, 300, 400], "forward": {"rev-vdW-DF2_zero_point_change_to_the_top_eV": -0.17, "rev-vdW-DF2_prefactor_over_the_top_at_300_°C_per_s": "1.6e+11", "log10_rate_constant_per_s": {"rev-vdW-DF2": [-0.1, 1.8, 3.2], "r²SCAN+rVV10": [-0.2, 1.8, 3.2], "optB88-vdW": [-1.1, 1.1, 2.6], "RPBE": [-3.9, -1.3, 0.6], "range": [3.8, 3.1, 2.6], "range_without_RPBE": [1.0, 0.7, 0.6]}}, "from_the_gas": {"about": "Of an ideal gas that is trapped at every collision, and then either leaves or takes this step, on 15 sites a nm². It assumes a free way to where the path begins, which may be a ready hole in the layer, so the real chance may be orders of magnitude lower.", "collisions_per_site_and_s_at_10_Pa": [6000.0, 5500.0, 5000.0], "log10_chance_per_collision_if_the_way_in_is_free": {"rev-vdW-DF2": [-4.0, -4.5, -4.8], "r²SCAN+rVV10": [-5.4, -5.7, -5.8], "optB88-vdW": [-2.6, -3.3, -3.8], "RPBE": [-23.6, -20.7, -18.6], "range": [21.0, 17.4, 14.8], "range_without_RPBE": [2.8, 2.4, 2.0]}}}, "in_rev-vdW-DF2": {"apart": {"CoCp(CO)2*": "Co to 1 Co and 2 Si; C to 1 Si (×2)", "H*": "H to 1 Co and 1 Si"}, "along_the_path": {"before": {"eV_against_the_top_on_the_structures_mesh": -1.17, "parting_C2–H3_Å": 1.11, "bonded": "Co to 1 Co and 1 Si; C to 1 Si (×2); C to 1 Co and 1 Si; O to 1 Si"}, "top": {"eV_against_the_top_on_the_structures_mesh": 0.0, "parting_C2–H3_Å": 1.61, "bonded": "Co to 1 Co and 1 Si; C to 1 Si (×2); H to 1 Si; C to 1 Co and 1 Si; O to 1 Si"}, "after": {"eV_against_the_top_on_the_structures_mesh": -0.84, "parting_C2–H3_Å": 3.12, "bonded": "Co to 1 Co and 1 Si; C to 1 Si (×2); H to 1 Si; C to 1 Co and 1 Si; O to 1 Si"}}, "at_the_top": {"bonds_to_the_slab_Å": {"Co1–Si(s)": [2.36], "Co1–Co(s)": [2.64], "C2–Si(s)": [1.92], "H3–Si(s)": [1.75], "C10–Si(s)": [1.93], "C14–Co(s)": [1.87], "C14–Si(s)": [2.18], "O15–Si(s)": [1.81]}, "own_bonds_Å": {"Co1–C4": 2.14, "C2–C4": 1.46, "Co1–C6": 2.03, "C4–C6": 1.43, "Co1–C8": 2.15, "C6–C8": 1.43, "C2–C10": 1.57, "C8–C10": 1.5, "Co1–C12": 1.74, "C12–O13": 1.16, "Co1–C14": 1.8, "C14–O15": 1.29}, "bader_charge_e": -2.34, "bader_charges_e": {"Co1": 0.47, "C2": -0.66, "C4": -0.12, "C6": -0.09, "C8": -0.12, "C10": -0.56, "C12": 0.92, "O13": -1.12, "C14": 0.3, "O15": -1.28}, "work_function_eV": {"the_layer_alone": 4.58, "with_it": 4.41}, "wavenumbers_cm-1": "1142i 57 74 105 140 161 179 205 264 283 325 381 396 430 434 449 501 506 542 592 604 687 751 764 802 814 904 911 946 993 1033 1043 1053 1091 1109 1158 1266 1325 1347 1353 1976 2806 3091 3107 3120", "to_the_nearest_spectators_Å": ["H9–H(l) 2.41", "C2–H(l) 2.67", "H11–H(l) 2.77"], "structure_Å": "Co1 0.00 0.00 2.06; C2 1.37 2.05 1.68; H3 2.29 3.35 1.41; C4 0.66 1.84 2.93; H5 -0.11 2.50 3.33; C6 1.16 0.67 3.58; H7 0.90 0.33 4.58; C8 2.06 0.03 2.67; H9 2.61 -0.88 2.92; C10 2.59 1.06 1.71; H11 3.46 1.60 2.15; C12 -0.73 -1.27 2.98; O13 -1.24 -2.11 3.60; C14 -1.61 0.51 1.42; O15 -2.84 0.56 1.79; Co(s) -0.98 0.48 -0.34; Si(s) 0.20 -1.47 0.22; Si(s) 0.33 2.33 0.08; Si(s) 3.21 4.08 0.11; Si(s) 3.25 0.47 -0.01; Si(s) -3.29 0.43 0.04; H(l) 2.67 -2.11 0.85; H(l) -0.67 3.60 0.93; H(l) 5.88 1.00 0.93"}}, "notes": ["CoCp(CO)2* is bound differently on the clean face (Co to 1 Co and 1 Si; C to 1 Co), so the two faces' values are of unlike states.", "In RPBE the reactant lies above the free molecule at this structure, so barriers and rates from that state mean little there."], "run_times": ["a search for a fragment's layers with the learned potential PET-MAD (179 atoms): 4,039 s on 16 vCPUs (Intel Xeon).", "anneals by molecular dynamics, and relaxations with a learned potential, and not DFT (156 atoms): 36 s on one shared H100.", "relaxations with a learned potential, and not DFT (156 atoms): 1 s on one shared H100.", "rev-vdW-DF2 relaxation of a slab in our DFT code, 5 runs (156 atoms): 91 to 229 s each on 16 vCPUs (AMD EPYC, Intel Xeon).", "rev-vdW-DF2 single point on a slab in our DFT code, with a search for lower electronic states, 6 runs (156 to 171 atoms): 46 to 1,203 s each on 16 vCPUs (AMD EPYC, Intel Xeon).", "a search for a fragment's poses with the learned potential PET-MAD (159 atoms): 2,742 s on 16 vCPUs (AMD EPYC).", "a search for a step's saddles with the learned potential PET-MAD, 2 runs (159 to 171 atoms): 2,851 to 3,001 s each on 16 vCPUs (AMD EPYC, Intel Xeon).", "a search for a fragment's poses among spectators with the learned potential PET-MAD (171 atoms): 2,011 s on 16 vCPUs (Intel Xeon).", "rev-vdW-DF2 search for a saddle and its ends in our DFT code, with the learned potential PET-MAD choosing the steps (171 atoms): 5,573 s on 16 vCPUs (Intel Xeon).", "r²SCAN+rVV10 single point on a slab in our DFT code, with a search for lower electronic states, 3 runs (156 to 171 atoms): 552 to 888 s each on 16 vCPUs (Intel Xeon).", "optB88-vdW single point on a slab in our DFT code, with a search for lower electronic states, 3 runs (156 to 171 atoms): 104 to 223 s each on 16 vCPUs (Intel Xeon).", "RPBE single point on a slab in our DFT code, with a search for lower electronic states, 3 runs (156 to 171 atoms): 73 to 114 s each on 16 vCPUs (AMD EPYC, Intel Xeon).", "rev-vdW-DF2 force constants of an adsorbate by finite differences in our DFT code, 3 runs (171 atoms): 725 to 1,476 s each on 16 vCPUs (AMD EPYC, Intel Xeon)."]}